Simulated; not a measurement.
{"formula": "BaMoO4", "space_group": "P2_1/m", "property": "orbital make-up of the electronic states", "method": {"name": "r²SCAN, with Löwdin's projections of the states", "program": "our DFT code", "known_error": "In our tests on 61 crystals, our DFT code and VASP agreed within 0.05 eV on a centre and 1 point on a share nine times in ten, but another choice of orbitals often changes a share by 10 to 60% of itself, and typically moves a centre by 0.1 eV, or by 0.3 for an early metal's d and 0.7 for a metal's p."}, "notes": ["Our DFT code projects the states on free atoms' orbitals, made orthogonal by Löwdin's method, and our own script averages over energy, so counts and shares are approximate.", "A shell's centre is the mean energy of the middle 80% of its filled states, over all its element's atoms, and its marks are the means around their 10% and 90% points. Its count includes its share of the bonds, so a formally empty shell has one too.", "What a shell has below the lowest energy that is counted, as in the 2s bands of N, O and F, is left out, so its count can be short.", "Energies are from the valence-band top, and states are counted down to −12 eV, or −17 for Ba 5p. A shell may have gaps between its marks, so its centre is a mean and needn't be a level. Weight in a distant band can pull a mark far out, and the centre too.", "The shares of the highest filled and the lowest empty state are means over any states that are degenerate with them. Those within 0.3 eV can differ, since a flatter band nearby can outweigh that state.", "The rest of the states lies in shells that aren't named, such as most elements' outer s, or in no orbital, as between the atoms. Most metals' empty p shells aren't projected on, so their neighbours' counts and shares take in part of that weight.", "The empty d shell of Ba is projected on for the shares, and not for the counts.", "The d shell of Ba is wide enough to take in part of the neighbours' states, so its weight in the filled states can be too high.", "These states are calculated without spin–orbit coupling, which would split Ba 5p.", "The remaining notes are on the crystal's structure and ground state.", "In a wide-gap oxide of Ti, V, Nb, Ta, Mo or W, the gap in r²SCAN is typically 0 to 15% below the measured edge of absorption, by our tests."], "caution": "The crystal's structure or ground state is in some doubt; see the notes after the results.", "structure": {"cell": {"a": 4.746, "b": 5.871, "c": 7.492, "beta": 98.77}, "sites": [["Ba", "2e", 0.1579, 0.25, 0.3157], ["Mo", "2e", 0.4341, 0.25, 0.789], ["O", "2e", 0.3615, 0.25, 0.012], ["O", "2e", 0.8044, 0.25, 0.7893], ["O", "4f", 0.3055, 0.0088, 0.6559]], "relaxed_in": "r²SCAN", "starting_structure": "a calculated one from the Alexandria database"}, "values": {"filled_shells": {"Ba 5p": {"electrons_per_atom": 5.9, "centre_eV": -9.97, "lower_mark_eV": -10.1, "upper_mark_eV": -9.1}, "Mo 4d": {"electrons_per_atom": 3.5, "centre_eV": -3.41, "lower_mark_eV": -3.9, "upper_mark_eV": -2.9}, "O 2p": {"electrons_per_atom": 4.9, "centre_eV": -1.72, "lower_mark_eV": -3.6, "upper_mark_eV": -0.4}}, "shares_within_0.3_eV_of_the_valence_band_top_percent": {"O 2p": 97, "Ba 5d": 1, "the rest": 2}, "shares_within_0.3_eV_of_the_conduction_band_bottom_percent": {"Mo 4d": 56, "O 2p": 34, "Ba 5d": 5, "the rest": 5}, "shares_of_the_highest_filled_state_percent": {"O 2p": 98, "the rest": 2}, "shares_of_the_lowest_empty_state_percent": {"Mo 4d": 53, "O 2p": 31, "Ba 5d": 9, "the rest": 7}}, "ground_state": {"method": "r²SCAN", "program": "our DFT code", "energy_above_hull_meV_per_atom": 55, "magnetic_order": "none"}, "notes_on_the_results": {"notes": ["The highest energy at which Ba 5p holds most of the states is −9.73 eV, and the next band begins 5.55 eV above that.", "The remaining notes are on the crystal's structure and ground state.", "The crystal lies 55 meV per atom above another structure of this formula, a measured one (COD 2300459) in space group I4_1/a."]}, "run_times": {"this_property": ["Our DFT code, r²SCAN single point with density of states, 2 runs (12 atoms, 120 k-points, 960-point k-mesh for the density of states): 24 to 25 s each on 16 vCPUs (AMD EPYC).", "Of these, the runs added for the analysis of the shells (methods run: r²SCAN) used 6.4 vCPU-minutes.", "Of these, the runs added for the analysis of the band edges (methods run: r²SCAN) used 6.7 vCPU-minutes.", "A calculation may also rest on runs that weren't added for it."]}}